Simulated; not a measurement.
{"formula": "AmSbO4", "space_group": "P2_1/c", "property": "magnetic ordering temperature, exchange couplings and magnons", "method": {"name": "r²SCAN fit to collinear orders' energies, with a classical Monte Carlo", "program": "The DFT code and UppASD 6.0.2", "known_error": "Our tests had too few crystals with such spins to give its error."}, "notes": ["These values belong to the calculated collinear order, which may well not be the real one, and another order would have others.", "The couplings are from the energies of collinear orders, with the relaxed crystal held. 26 runs were made, in cells of up to 48 atoms. The k-meshes have 27 to 54 points.", "The Curie–Weiss temperature is much rougher than an ordering temperature, and can have the wrong sign where couplings compete.", "With the same couplings, quantum spins S would have mean-field and Curie–Weiss temperatures (S + 1)/S times as large as these classical ones.", "The remaining notes are on the crystal's structure and ground state.", "Rough estimates, from structures that learned potentials relaxed, put some other structures of this formula higher, and DFT didn't calculate them.", "Nearly all the compounds of Am from which the hull is built are copies of like elements' compounds, so a missing competing phase is likelier than usual.", "A partly filled 5f shell has several states in r²SCAN, and a calculation can end in one that is up to 0.1 eV per atom above the lowest, with another gap and another ranking of the magnetic orders. In our tests against measurement, r²SCAN bound trivalent americium too weakly, by about 0.8 eV for each Am atom, and tetravalent by 0.4. So it can make americium divalent where it really isn't.", "The ground state's moments on americium are the spins alone, without the orbital moments that spin–orbit coupling brings. In trivalent americium, the usual kind, the orbital moment cancels the spin, so americium may really have no moment.", "r²SCAN puts the filled 5f levels of americium too high and the empty ones too low, so the real gap may be much wider than r²SCAN's, as it was by 1.5 to 2 eV in our tests of three dioxides.", "The ground state's two gaps alone don't show whether spin–orbit coupling has inverted the bands.", "With spin–orbit coupling a gap in r²SCAN is usually too narrow, unless the bands are inverted, so it needn't be nearer the real one than the gap without.", "r²SCAN can choose the wrong magnetic order, or give one to a crystal that really has none."], "caution": "Some of these results are doubtful; see the notes after them.", "structure": {"cell": {"a": 7.697, "b": 5.462, "c": 7.656, "beta": 100.29}, "sites": [["Am", "4e", 0.1454, 0.2291, 0.3986], ["Sb", "4e", 0.3371, 0.7327, 0.1976], ["O", "4e", 0.1221, 0.5179, 0.1696], ["O", "4e", 0.1653, -0.003, 0.1322], ["O", "4e", 0.3302, 0.6408, 0.9437], ["O", "4e", 0.4424, 0.0844, 0.8007]], "relaxed_in": "r²SCAN", "starting_structure": "a guess, made by putting other elements into another crystal's structure, with its cell estimated from like compounds, by learned potentials and a fit to DFT's volumes"}, "values": {"neel_temperature_K": null}, "ground_state": {"method": "r²SCAN", "program": "dft", "energy_above_hull_meV_per_atom": 0, "magnetic_order": "antiferromagnetic", "kind_of_order_is_decided_in_this_method": false}, "notes_on_the_results": {"notes": ["Because of the f moments of Am, none of the figures below is given as a value.", "They are fitted to E = −Σ J e·e over pairs of unit vectors, so a positive J favours parallel spins. There are 15 couplings, out to 7.7 Å, which take in those of longer bonds. Of the couplings, 3 are too small to tell from none, and taken as none. The fit has no separate term for one bond within that reach, at 6.86 Å, so its coupling is either missing or taken in by others. The fit misses the energies by 0.02 meV per spin, where those energies span 2.5 meV per spin. The spins are Am 6.0 μB, by the orders' net moments. Spin–orbit coupling is left out, and the functional describes the f moments of Am badly, so what follows may be far from the truth.", "The chief couplings in meV, each with the first atom's number of such neighbours and how their spins lie: Am–Am −0.70 (2 at 3.83 Å, opposed), −0.42 (1 at 3.86 Å, opposed), −0.32 (2 at 3.98 Å, parallel), −0.40 (1 at 4.17 Å, opposed), −0.11 (2 at 5.46 Å, parallel), −0.07 (1 at 5.95 Å, opposed), −0.13 (1 at 6.16 Å, opposed), +0.03 (1 at 6.61 Å, opposed), −0.06 (1 at 6.79 Å, opposed), −0.05 (2 at 6.85 Å, parallel), −0.02 (2 at 7.46 Å, parallel), +0.03 (2 at 7.66 Å, parallel).", "All of one atom's couplings add up to: Am +1.51 meV. In such a sum each counts as positive where it favours this order. In the model, parallel spins lie 2.5 meV per spin above this order, with the structure held.", "Cooled in UppASD, the model ends in a spiral or canted state, 0.11 meV per spin below this order. That gain is 13.0% of the cooled state's energy. In that state the Am–Am pairs at 3.98 Å that are parallel in this order have a mean cosine of +0.31, and the Am–Am pairs at 5.46 Å that are parallel in this order have a mean cosine of −0.81.", "In a classical Monte Carlo (UppASD) the cooled state orders at 2.3 K, against 6.7 K in mean field. That state isn't the collinear order that was calculated. The Curie–Weiss temperature is −13 K for these classical spins.", "The remaining notes are on the crystal's structure and ground state.", "The magnetic order is undecided, since the lowest states are too close to rank with confidence.", "The gap depends on the order: in r²SCAN and on the same k-points, another state, with a net moment of 3.0 μB per formula unit, has a gap that is 0.11 eV narrower."]}, "run_times": {"this_property": ["r²SCAN single point, 26 runs (spin-polarised): from 24 s (24 atoms, 54 k-points) to 3.4 min (48 atoms, 36 k-points) on 16 vCPUs, summing to 48 min.", "UppASD, classical Heisenberg Monte Carlo temperature scan with the model's ground state (4 spins and 36 couplings per cell, supercells of some thousands of spins): 28 s on 16 vCPUs (Intel Xeon).", "Together these used 13 vCPU-hours."]}}